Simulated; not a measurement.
{"formula": "TlSmW2O8", "space_group": "C2/c", "property": "refractive index and optical absorption", "method": {"name": "r²SCAN by independent particles, moved to HSE06's gap, without excitons, local fields, phonons or spin–orbit coupling", "program": "our DFT code"}, "notes": ["If p, d or f levels of Tl and W form a band edge, spin–orbit coupling mixes them, which can brighten a weak or forbidden transition, though not one that parity forbids, and can shrink the spread between polarisations. The 4f electrons of Sm are held in the core, so every transition from or to them is missing, and the real crystal can absorb light below these onsets.", "The onsets share the error of HSE06's gap. In our tests on 35 oxides of early transition metals to which it gave over 4 eV, HSE06's gap was always wider than the measured one, mostly an edge of absorption, by 1.0 eV on average.", "Coordinates of k are in the reciprocal axes of the conventional cell.", "The remaining notes are on the crystal's structure and ground state.", "Sm is calculated as trivalent, with its 4f electrons held in the core, so their moment and levels are left out. Its PAW file is pslibrary's, regenerated with an added f projector that was set by agreement with VASP.", "Sm's empty 4f level may really lie below the conduction band, and narrow the gap.", "The gap in r²SCAN is usually too narrow, unless a real 4f level lies inside it.", "The ground state's values with spin–orbit coupling are our DFT code's without it, plus the changes that VASP finds in r²SCAN, since our DFT code can't add it with our PAW files that hold 4f electrons in the core."], "caution": "Some of these results are doubtful; see the notes after them.", "structure": {"cell": {"a": 10.77, "b": 10.604, "c": 7.599, "beta": 130.62}, "sites": [["Tl", "4e", 0, 0.2055, 0.25], ["Sm", "4e", 0, 0.7728, 0.25], ["W", "8f", 0.1944, 0.4991, 0.7334], ["O", "8f", 0.0252, 0.3941, 0.9744], ["O", "8f", 0.1299, 0.0775, 0.6901], ["O", "8f", 0.1885, 0.4285, 0.4402], ["O", "8f", 0.2313, 0.1567, 0.1324]], "relaxed_in": "r²SCAN", "starting_structure": "a measured one from the Crystallography Open Database"}, "values": {"refractive_index_at_long_wavelengths": 2.21, "electronic_permittivity": 4.89, "refractive_index_at_589_nm": 2.28, "refractive_index_at_589_nm_by_polarisation": {"at 65° from a": 2.25, "at 24° from c": 2.27, "along b": 2.32}, "birefringence_at_long_wavelengths": 0.063, "birefringence_at_589_nm": 0.068, "abbe_number": 25, "onset_of_direct_absorption_at_1_per_μm_eV": 4.61, "onset_above_band_gap_eV": 0.19, "onset_of_direct_absorption_at_10_per_μm_eV": 4.82, "direct_absorption_at_589_nm_per_μm": 0, "efficiency_of_an_ideal_solar_cell_0.5_μm_thick_by_direct_absorption_percent": 0.0}, "ground_state": {"method": "r²SCAN", "program": "our DFT code", "energy_above_hull_meV_per_atom": 0, "magnetic_order_without_4f_moments": "none"}, "notes_on_the_results": {"notes": ["Every transition is moved up by 0.73 eV, which makes the least direct gap 4.53 eV, as in HSE06. The band gap in HSE06 is 4.42 eV, and without phonons nothing is absorbed between the two.", "The transition across r²SCAN's least direct gap, at a point near k = (0.04, 1, −0.17), is weak: its Kane energy 2|p|²/m is 0.08 eV, as a mean over polarisations. The first transition at that point whose mean Kane energy is 1 eV or more lies 0.56 eV higher.", "Some polarisation reaches 1 per μm at 4.59 eV, and at 4.76 eV all of them do, a spread of 0.17 eV. The first polarisation lies along b and the last at 15° from a, 90° apart.", "Up to 12 eV, the mean ε₂, smoothed, has peaks of 8.3 at 6.0 eV and 5.2 at 9.5 eV.", "Spin–orbit coupling, which is left out, narrows the least direct gap by an estimated 0.07 eV, and may move the onsets by as much."], "on_the_method": {"known_error": "We have no test with 4f electrons held in the core, and in our tests on 54 other crystals with direct gaps over 1.2 eV, it missed the refractive index measured below the gap by 3% on average."}}, "run_times": {"this_property": ["Our DFT code, HSE06 single point with band energies (24 atoms, 16 k-points, bands at 4 k-points): 1.9 min on 16 vCPUs (AMD EPYC).", "Our DFT code, r²SCAN single point with independent-particle optics, 2 runs (24 atoms, 60 k-points): 43 s (1 k-point for the optics, 72 empty bands) and 11 min (101 empty bands) on 4 vCPUs (AMD EPYC).", "Together these used 78 vCPU-minutes."]}}